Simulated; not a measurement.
{"formula": "C15H15FN4O2S2", "space_group": "P-1", "property": "orbital make-up of the electronic states", "method": {"name": "r²SCAN+rVV10, with Löwdin's projections of the states", "program": "our DFT code", "known_error": "In our tests on 61 crystals, our DFT code and VASP agreed within 0.05 eV on a centre and 1 point on a share nine times in ten, but another choice of orbitals often changes a share by 10 to 60% of itself, and typically moves a centre by 0.1 eV, or by 0.3 for an early metal's d and 0.7 for a metal's p."}, "notes": ["Our DFT code projects the states on free atoms' orbitals, made orthogonal by Löwdin's method, and our own script averages over energy, so counts and shares are approximate.", "A shell's centre is the mean energy of the middle 80% of its filled states, over all its element's atoms, and its marks are the means around their 10% and 90% points. Its count includes its share of the bonds, so a formally empty shell has one too.", "Energies are from the valence-band top, and states are counted down to −12 eV. A shell may have gaps between its marks, so its centre is a mean and needn't be a level. Weight in a distant band can pull a mark far out, and the centre too.", "The shares of the highest filled and the lowest empty state are means over any states that are degenerate with them. Those within 0.3 eV can differ, since a flatter band nearby can outweigh that state.", "The rest of the states lies in shells that aren't named, such as most elements' outer s, or in no orbital, as between the atoms.", "The remaining notes are on the crystal's structure and ground state.", "In a crystal of molecules, the gap in r²SCAN+rVV10 was typically 35 to 45% narrower than by G₀W₀ in our tests."], "caution": "Some of these results are doubtful; see the notes after them.", "structure": {"cell": {"a": 7.344, "b": 7.65, "c": 15.44, "alpha": 79.59, "beta": 84.56, "gamma": 68}, "sites": [["C", "2i", 0.0359, 0.2681, 0.3418], ["C", "2i", 0.1574, 0.7008, 0.0517], ["C", "2i", 0.1848, 0.6269, 0.533], ["C", "2i", 0.2163, 0.7138, 0.9635], ["C", "2i", 0.1827, 0.5215, 0.0987], ["C", "2i", 0.2935, 0.5572, 0.9199], ["C", "2i", 0.2693, 0.801, 0.6304], ["C", "2i", 0.2609, 0.7392, 0.4568], ["C", "2i", 0.2606, 0.3597, 0.0569], ["C", "2i", 0.2806, 0.2526, 0.723], ["C", "2i", 0.3129, 0.3797, 0.967], ["C", "2i", 0.296, 0.1654, 0.1037], ["C", "2i", 0.3029, 0.1327, 0.2053], ["C", "2i", 0.3364, 0.9082, 0.5496], ["C", "2i", 0.4433, 0.7724, 0.2387], ["H", "2i", 0.0606, 0.6012, 0.5126], ["H", "2i", 0.0947, 0.829, 0.0814], ["H", "2i", 0.1313, 0.3144, 0.7005], ["H", "2i", 0.1395, 0.8675, 0.4286], ["H", "2i", 0.1381, 0.5087, 0.1679], ["H", "2i", 0.2117, 0.895, 0.6796], ["H", "2i", 0.2154, 0.0399, 0.524], ["H", "2i", 0.3352, 0.5751, 0.8507], ["H", "2i", 0.3006, 0.4892, 0.5546], ["H", "2i", 0.3249, 0.6496, 0.4061], ["H", "2i", 0.3741, 0.2528, 0.936], ["H", "2i", 0.3421, 0.2381, 0.2307], ["H", "2i", 0.3171, 0.7477, 0.2215], ["H", "2i", 0.3929, 0.6768, 0.6587], ["H", "2i", 0.4546, 0.9465, 0.5677], ["O", "2i", 0.324, 0.0294, 0.067], ["O", "2i", 0.4107, 0.793, 0.4822], ["N", "2i", 0.1218, 0.7322, 0.6077], ["N", "2i", 0.3752, 0.0662, 0.7393], ["N", "2i", 0.3861, 0.3587, 0.7351], ["N", "2i", 0.4461, 0.9478, 0.237], ["S", "2i", 0.0575, 0.1571, 0.2459], ["S", "2i", 0.1947, 0.3638, 0.3617], ["F", "2i", 0.1975, 0.886, 0.9178]], "relaxed_in": "r²SCAN+rVV10", "starting_structure": "a measured one from the Crystallography Open Database"}, "values": {"filled_shells": {"C 2p": {"electrons_per_atom": 2.7, "centre_eV": -5.26, "lower_mark_eV": -9.5, "upper_mark_eV": -1.3}, "H 1s": {"electrons_per_atom": 0.7, "centre_eV": -5.76, "lower_mark_eV": -10.0, "upper_mark_eV": -2.6}, "O 2p": {"electrons_per_atom": 4.5, "centre_eV": -3.58, "lower_mark_eV": -7.5, "upper_mark_eV": -0.6}, "N 2p": {"electrons_per_atom": 3.3, "centre_eV": -4.64, "lower_mark_eV": -10.4, "upper_mark_eV": -1.1}, "S 3p": {"electrons_per_atom": 4.1, "centre_eV": -2.02, "lower_mark_eV": -6.3, "upper_mark_eV": -0.1}, "F 2p": {"electrons_per_atom": 5.3, "centre_eV": -5.78, "lower_mark_eV": -9.0, "upper_mark_eV": -3.0}}, "shares_within_0.3_eV_of_the_valence_band_top_percent": {"S 3p": 67, "N 2p": 10, "O 2p": 9, "C 2p": 8, "H 1s": 3, "the rest": 2}, "shares_within_0.3_eV_of_the_conduction_band_bottom_percent": {"C 2p": 66, "O 2p": 20, "S 3p": 4, "F 2p": 2, "N 2p": 2, "H 1s": 1, "the rest": 5}, "shares_of_the_highest_filled_state_percent": {"S 3p": 78, "C 2p": 8, "N 2p": 6, "O 2p": 4, "H 1s": 1, "the rest": 2}, "shares_of_the_lowest_empty_state_percent": {"C 2p": 67, "O 2p": 21, "S 3p": 4, "N 2p": 2, "F 2p": 1, "H 1s": 1, "the rest": 5}}, "ground_state": {"method": "r²SCAN+rVV10", "program": "our DFT code", "energy_above_hull_meV_per_atom": 295, "magnetic_order": "none"}, "notes_on_the_results": {"notes": ["What a shell has below the lowest energy that is counted, as in the 2s bands of N, O and F, is left out, so its count can be short. That limit may run through a band here, so the marks and centres of N 2p may depend on it.", "The remaining notes are on the crystal's structure and ground state.", "Its volume ends 7% smaller than in the measured structure from which it began. The calculation leaves out thermal and zero-point expansion."]}, "run_times": {"this_property": ["Our DFT code, r²SCAN+rVV10 single point with density of states (78 atoms, 48 k-points, 256-point k-mesh for the density of states): 6.2 min on 16 vCPUs (Intel Xeon)."]}}